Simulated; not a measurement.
{"defect": "P in place of Ga (an antisite)", "place": "1.4 Å into the In₀.₅Ga₀.₅P from interface 1, the (001) interface of GaAs under In₀.₅Ga₀.₅P", "stack": "In₀.₅Ga₀.₅P on GaAs(001)", "series": ["P on the Ga site of In₀.₅Ga₀.₅P in a stack of In₀.₅Ga₀.₅P on GaAs(001), by its depth at interface 1, the (001) interface of GaAs under In₀.₅Ga₀.₅P"], "model": "The clean cell has 192 atoms and is 11.3 × 11.3 Å in the plane. It repeats 18 Å of GaAs and 16 Å of In₀.₅Ga₀.₅P, with no vacuum. The cell is a coherent (001) superlattice of 18 Å of GaAs and 16 Å of In₀.₅Ga₀.₅P, with GaAs's r²SCAN lattice constant in the plane (a = 5.668 Å). The In₀.₅Ga₀.₅P is compressed by 0.2%. An alloy is ordered, so that each site's four neighbours have their sublattice's mean composition, and its band edges differ somewhat from a random one's. Both interfaces have Ga–P bonds. It was built from the ideal lattices, and r²SCAN relaxed its atoms and its period.", "method": "Plane-wave PAW DFT in our DFT code, with waves that fade out about a cutoff of 510 eV and end at 561, the one k-point (¼, ¼, ¼) and 0.01 eV of Gaussian smearing. The meta-GGA r²SCAN and the screened hybrid HSE06 each relaxed all the atoms, at a fixed lattice. The learned potential PET-MAD, which knows no charge, relaxed 46 starts near this site and proposed 16 forms. Rough neutral single points, and then the relaxed states' orbitals, suggested which charges could be stable with the Fermi level between about -0.4 and 1.5 eV on HSE06's scale below. No charge past ±4 was tried, nor past ±2 in a cell that differs from the clean one only by an O atom or an added H. r²SCAN relaxed the likeliest forms, and some that were built by rule, with the charge +2, +1, 0, −1 or −2. In each charge that it held, it also relaxed any new form among the lowest two that another learned potential found from those forms and 32 or more distortions. That search had two rounds, whose starts and forms are counted together, repeats included. The second had more and other distortions, and handed up to twice as many forms to r²SCAN. HSE06 relaxed the lowest of them and further starts, with the charge +2, +1, 0, −1 or −2. Each charge's lowest state was then solved again, in every functional, with a free spin and a search for lower electronic states. A charge counts only if it stays at the defect. Its periodic images are removed by this study's own solution of Komsa and Pasquarello's model, with a Gaussian charge and a fitted dipole between layers of calculated permittivity, lined up at the far atoms. As a check, HSE06 relaxed each state again in a cell of twice the area, without that search. A layer's band edges are calculated apart, in the same functional on a k-mesh, and lined up by the potential at its inner atoms. They are the bulk material's, and lack a thin layer's confinement, though a monolayer's are those of the lone sheet. A crystal's have r²SCAN's shift from spin–orbit coupling, which nothing else has, and a glass's lie in the tails of its bands. No energy has vibrations or temperature.", "known_errors": "Against 10 measured levels of dangling bonds at Si and SiC under SiO₂, HSE06 was 0.58 eV off on average (28% of the gap). That failed our check, as it did no better between like cases than predicting no change. On Si its +1/0 levels were on average 0.31 eV too low (28%), and its 0/−1 levels 0.13 eV too high (12%). On SiC those of a C adatom over a second-layer C, which may not be the measured centre, were 2.01 eV too high (62%). Against 46 measured levels of main-group defects in bulk crystals, placed in the middle of such stacks' channels, HSE06 gave a value for 43, and was 0.13 eV off on average (7% of the gap). That missed our marks, but beat predicting no change between like cases. Against 24 measured levels of transition metals placed likewise, HSE06 was 0.18 eV off on average (13% of the gap). That passed our check. Against 7 measured valence offsets of heterojunctions, HSE06 was 0.12 eV off on average (23% of their size). That missed our marks, but beat predicting no change between like cases. HSE06's isotropic hyperfine couplings were a median of 22% from 9 measured ones. That missed our marks, but beat predicting no change between like cases. A 4×4 k-mesh moved r²SCAN's formation energies of seven defects by up to 0.03 eV (about 1%) in a stack on Si that is 12 Å wide, and a Si vacancy's by 0.18 eV (about 5%) in one of 11 Å. The search for forms had one round unless the method says two, and it can miss a lower one, above all in a glass. After one round, a harder search put some charge over 0.1 eV lower in r²SCAN in 18 of 70 random defects, by 0.55 eV on average (19% of those formation energies) and up to 1.3. After two, a third round did so in 8 of 50 others, by 0.47 eV on average (23% of those formation energies) and up to 1.0. A state with fewer than two unpaired electrons had our DFT code's light search for lower electronic states, and its standard one lowered none of 180 such states. In 139 defects, VASP's r²SCAN levels on the same structures differed by 0.02 eV on average (0.8% of the first layer's HSE06 gap).", "notes": ["At a level outside the gap of GaAs, one of the two charges would in time give its carrier to those bands. It stays at the defect here, since this thin cell's gap is wider or its own atoms hold it."], "conventions": "Edges, levels and orbitals count from each functional's own valence edge of GaAs, where that layer comes nearest to the defect. A formation energy has the Fermi level there, and exchanges atoms with black P and α-Ga. A solid element has its r²SCAN structure, a dense k-mesh, and no spin unless it's Cr, Mn, Fe, Co or Ni. A hybrid's energy for a metal is a doubtful zero, as the program often warned there of an unstable state, and its search lowered Co and Ni by 0.1 to 0.3 eV an atom. Atoms keep their numbers in the clean stack. The near atoms' places count from the defect's centre, with z across the layers. Each is at its periodic image nearest that, so a bond may cross the cell's edge. An IAO charge is an atom's charge in our DFT code's intrinsic atomic orbitals. A distortion includes any shift of whole layers against each other, which so small a cell can exaggerate.", "the_site_in_the_clean_stack_in_HSE06": {"atoms": [{"atom": "Ga119", "bonds_angstrom": ["P 2.384", "P 2.384", "P 2.387", "P 2.387"], "bond_angles_degrees": [106.2, 107.9, 109.1, 109.1, 112.3, 112.3], "iao_charge": 0.15}]}, "band_edges_eV": {"HSE06": {"GaAs": {"valence": 0.0, "conduction": 1.25}, "In₀.₅Ga₀.₅P": {"valence": -0.36, "conduction": 1.4}}, "HISS": {"GaAs": {"valence": 0.0, "conduction": 1.62}, "In₀.₅Ga₀.₅P": {"valence": -0.39, "conduction": 1.76}}, "TASK": {"GaAs": {"valence": 0.0, "conduction": 1.56}, "In₀.₅Ga₀.₅P": {"valence": -0.33, "conduction": 1.79}}, "r²SCAN": {"GaAs": {"valence": 0.0, "conduction": 0.85}, "In₀.₅Ga₀.₅P": {"valence": -0.31, "conduction": 1.05}}, "G₀W₀ from HSE06, in the bulk crystal, on HSE06's scale, with no like correction to the defect's levels": {"known_error": "G₀W₀'s edges aren't shown to be better than the hybrids'. It has no vertex terms or vibrations, its gap of Si is 1.41 eV, or 26% over the 1.12 measured at room temperature, and a start from r²SCAN made seven crystals' gaps 6 to 15% narrower.", "GaAs": {"valence": -0.58, "conduction": 0.91}, "In₀.₅Ga₀.₅P": {"valence": -0.95, "conduction": 1.04}}}, "lowest held charges as the Fermi level rises through the gap of GaAs": {"HSE06": ["+2", "+1", "0"], "HISS": ["+2", "+1", "0", "−1"], "TASK": ["+2", "+1", "0", "−1"], "r²SCAN": ["+2", "+1", "0"]}, "charge_transition_levels": [{"charges": "+2/+1", "eV": {"HSE06": 0.59, "HISS": 0.75, "TASK": 0.53, "r²SCAN": 0.33}, "against GaAs": {"in the gap": ["HSE06", "HISS", "TASK", "r²SCAN"]}, "in_HSE06": {"both_charges_can_be_the_lowest": true, "mass_weighted_distortion_angstrom_root_u": 3.8, "that without the shift of the whole GaAs against the rest": 3.2, "note": "The two charges differ in their bonds, so the distortion and any relaxation energy include that rebonding, which may have a barrier.", "from the edges of GaAs, eV": {"over_valence": 0.59, "under_conduction": 0.65}, "from the edges of In₀.₅Ga₀.₅P, eV": {"over_valence": 0.95, "under_conduction": 0.81}, "at the fixed atoms of charge +2": {"vertical_level_eV": 0.88, "relaxation_energy_eV": 0.29}, "at the fixed atoms of charge +1": {"vertical_level_eV": 0.12, "relaxation_energy_eV": 0.47}, "eV in a cell of twice the area": 0.58}}, {"charges": "+1/0", "eV": {"HSE06": 0.68, "HISS": 0.87, "TASK": 0.54, "r²SCAN": 0.51}, "against GaAs": {"in the gap": ["HSE06", "HISS", "TASK", "r²SCAN"]}, "in_HSE06": {"both_charges_can_be_the_lowest": true, "mass_weighted_distortion_angstrom_root_u": 9.3, "note": "The two charges differ in their bonds, so the distortion and any relaxation energy include that rebonding, which may have a barrier.", "from the edges of GaAs, eV": {"over_valence": 0.68, "under_conduction": 0.56}, "from the edges of In₀.₅Ga₀.₅P, eV": {"over_valence": 1.04, "under_conduction": 0.72}, "at the fixed atoms of charge +1": {"vertical_level_eV": 0.99, "relaxation_energy_eV": 0.3}, "eV in a cell of twice the area": 0.71}}, {"charges": "0/−1", "eV": {"HSE06": 1.35, "HISS": 1.55, "TASK": 1.35, "r²SCAN": 1.03}, "against GaAs": {"over the conduction edge": ["HSE06", "r²SCAN"], "in the gap": ["HISS", "TASK"]}, "in_HSE06": {"both_charges_can_be_the_lowest": true, "mass_weighted_distortion_angstrom_root_u": 3.8, "from the edges of GaAs, eV": {"over_valence": 1.35, "under_conduction": -0.1}, "from the edges of In₀.₅Ga₀.₅P, eV": {"over_valence": 1.7, "under_conduction": 0.05}, "at the fixed atoms of charge −1": {"vertical_level_eV": 0.95, "relaxation_energy_eV": 0.4}, "eV in a cell of twice the area": 1.36}}, {"charges": "−1/−2", "eV": {"HSE06": 1.59, "HISS": 1.84, "TASK": 1.63, "r²SCAN": 1.29}, "against GaAs": {"over the conduction edge": ["HSE06", "HISS", "TASK", "r²SCAN"]}, "in_HSE06": {"both_charges_can_be_the_lowest": true, "mass_weighted_distortion_angstrom_root_u": 9.9, "note": "The two charges differ in their bonds, so the distortion and any relaxation energy include that rebonding, which may have a barrier.", "from the edges of GaAs, eV": {"over_valence": 1.59, "under_conduction": -0.34}, "from the edges of In₀.₅Ga₀.₅P, eV": {"over_valence": 1.94, "under_conduction": -0.18}, "at the fixed atoms of charge −2": {"vertical_level_eV": 1.36, "relaxation_energy_eV": 0.23}, "eV in a cell of twice the area": 1.61}}], "U = E(q+1) + E(q−1) − 2E(q), in eV, by q": {"+1": {"HSE06": 0.09, "HISS": 0.12, "TASK": 0.02, "r²SCAN": 0.18}, "0": {"HSE06": 0.66, "HISS": 0.68, "TASK": 0.8, "r²SCAN": 0.52}, "−1": {"HSE06": 0.24, "HISS": 0.29, "TASK": 0.28, "r²SCAN": 0.26}}, "charge_states": [{"charge": "+2", "formation_energy_eV": {"HSE06": 1.78, "HISS": 1.74, "r²SCAN": 2.16}, "in_HSE06": {"net_spin_moment_mu_B": 0, "atoms": [{"atom": "P193", "bonds_angstrom": {"P127": 2.238, "P124": 2.238, "P112": 2.254, "P107": 2.254}, "bond_angles_degrees": [106.2, 108.0, 109.3, 109.3, 112.0, 112.0], "iao_charge": 0.46}], "new_bonds_angstrom": {"P107–P193": 2.25, "P112–P193": 2.25, "P124–P193": 2.24, "P127–P193": 2.24}, "largest_move_of_a_host_atom_angstrom": {"within 5 Å": 0.15, "beyond": 0.05}, "localised_orbitals": [{"eV": 0.85, "spin": "both", "filling": 0.0, "share_on_the_near_atoms": 0.7, "largest_shares": {"P193": 0.12, "P107": 0.12, "P112": 0.12, "P127": 0.09}}, {"eV": 1.2, "spin": "both", "filling": 0.0, "share_on_the_near_atoms": 0.59, "largest_shares": {"P193": 0.16, "P124": 0.07, "P127": 0.06, "Ga136": 0.05}}], "included_correction_for_periodic_images_eV": 0.13, "near_atoms_angstrom": {"P193": [-0.71, -0.76, 0.72], "P107": [-2.0, 0.5, -0.63], "P127": [0.51, 0.58, 2.04], "P112": [0.58, -2.02, -0.63], "Ga103": [-0.64, 2.09, -2.0], "Ga97": [2.13, -0.69, -2.03], "In113": [2.14, 2.08, 0.66], "P124": [-1.93, -2.09, 2.04], "As95": [0.72, 0.69, -3.46], "P111": [0.66, 3.59, -0.7], "P105": [3.62, 0.59, -0.7], "Ga99": [-3.55, -0.82, -2.03], "In115": [-3.55, 2.08, 0.75], "Ga104": [-0.78, -3.6, -2.0], "Ga135": [-0.78, 2.07, 3.57], "In129": [2.13, -0.81, 3.55], "In114": [2.13, -3.59, 0.75]}}, "change of HSE06's formation energy in a cell of twice the area, eV": 0.01}, {"charge": "+1", "formation_energy_eV": {"HSE06": 2.38, "HISS": 2.49, "r²SCAN": 2.5}, "in_HSE06": {"net_spin_moment_mu_B": 1, "atoms": [{"atom": "P193", "bonds_angstrom": {"P127": 2.257, "P124": 2.261, "P107": 2.27}, "bond_angles_degrees": [108.1, 109.4, 110.3], "iao_charge": 0.27}, {"atom": "P112", "bonds_angstrom": {"Ga97": 2.384, "Ga104": 2.385, "In114": 2.516}, "bond_angles_degrees": [107.1, 107.1, 115.7], "iao_charge": -0.18, "iao_charge_in_the_clean_stack": -0.18}], "new_bonds_angstrom": {"P107–P193": 2.27, "P124–P193": 2.26, "P127–P193": 2.26}, "largest_move_of_a_host_atom_angstrom": {"within 5 Å": 0.15, "beyond": 0.07}, "hirshfeld_spins": {"P112": 0.32, "P193": 0.17, "P127": 0.08, "P107": 0.05}, "hyperfine_couplings_MHz": [{"atom": "P193", "isotope": "P-31", "isotropic": 2301.6, "principal_values": [2267.6, 2280.3, 2356.8]}, {"atom": "P112", "isotope": "P-31", "isotropic": 685.5, "principal_values": [562.7, 565.5, 928.2]}, {"atom": "P127", "isotope": "P-31", "isotropic": 128.5, "principal_values": [99.4, 105.4, 180.7]}, {"atom": "P107", "isotope": "P-31", "isotropic": 63.7, "principal_values": [46.5, 49.3, 95.1]}], "localised_orbitals": [{"eV": 0.14, "spin": "up", "filling": 1.0, "share_on_the_near_atoms": 0.75, "largest_shares": {"P112": 0.26, "P193": 0.17, "P127": 0.08, "P107": 0.06}}, {"eV": 1.0, "spin": "down", "filling": 0.0, "share_on_the_near_atoms": 0.71, "largest_shares": {"P112": 0.21, "P193": 0.13, "P127": 0.08, "P107": 0.07}}], "included_correction_for_periodic_images_eV": 0.03, "near_atoms_angstrom": {"P193": [-0.71, -0.69, 0.79], "P107": [-2.04, 0.54, -0.58], "P127": [0.46, 0.68, 2.14], "P112": [0.69, -2.18, -0.79], "Ga103": [-0.65, 2.06, -1.97], "In113": [2.11, 2.06, 0.69], "Ga97": [2.15, -0.79, -2.06], "P124": [-1.98, -2.04, 2.09], "As95": [0.73, 0.66, -3.43], "P105": [3.58, 0.56, -0.71], "P111": [0.66, 3.59, -0.69], "Ga99": [-3.52, -0.82, -2.0], "In129": [2.1, -0.77, 3.53], "In115": [-3.56, 2.1, 0.76], "Ga104": [-0.7, -3.65, -2.05], "In114": [2.14, -3.62, 0.68], "Ga135": [-0.78, 2.14, 3.62]}}, "change of HSE06's formation energy in a cell of twice the area, eV": 0.0, "higher_forms_without_the_electronic_search": {"r²SCAN": [{"eV_higher": 1.05, "net_spin_moment_mu_B": 1, "new_bonds_angstrom": {"P107–P193": 2.24, "P112–P193": 2.24, "P124–P127": 2.28, "P127–P193": 2.14}, "broken_bonds_angstrom": {"In113–P127": 3.65, "P127–Ga135": 2.73}}]}}, {"charge": "0", "formation_energy_eV": {"HSE06": 3.06, "HISS": 3.36, "r²SCAN": 3.0}, "in_HSE06": {"net_spin_moment_mu_B": 0, "atoms": [{"atom": "P193", "bonds_angstrom": {"P107": 2.223, "P112": 2.232, "P127": 2.239}, "bond_angles_degrees": [114.3, 116.7, 118.8], "iao_charge": 0.16}], "new_bonds_angstrom": {"P107–P193": 2.22, "P112–P193": 2.23, "P127–P193": 2.24}, "largest_move_of_a_host_atom_angstrom": {"within 5 Å": 0.17, "beyond": 0.15}, "included_correction_for_periodic_images_eV": 0.0, "near_atoms_angstrom": {"P193": [0.0, 0.0, 0.0], "P107": [-2.0, 0.63, -0.74], "P112": [0.65, -2.01, -0.71], "P127": [0.55, 0.64, 2.07], "Ga103": [-0.67, 2.15, -2.06], "Ga97": [2.17, -0.73, -2.07], "In113": [2.16, 2.11, 0.72], "P124": [-1.86, -2.11, 2.08], "As95": [0.74, 0.71, -3.46], "P111": [0.67, 3.6, -0.7], "P105": [3.62, 0.59, -0.7], "Ga99": [-3.53, -0.8, -2.01], "Ga104": [-0.76, -3.58, -1.97], "In115": [-3.54, 2.06, 0.76], "Ga135": [-0.79, 2.05, 3.56], "In129": [2.08, -0.84, 3.53], "In114": [2.09, -3.58, 0.77]}}, "change of HSE06's formation energy in a cell of twice the area, eV": 0.02, "higher_forms_without_the_electronic_search": {"HSE06": [{"eV_higher": 0.07, "net_spin_moment_mu_B": 0, "new_bonds_angstrom": {"P107–P193": 2.29, "P124–P193": 2.29, "P127–P193": 2.27}}], "r²SCAN": [{"eV_higher": 0.03, "net_spin_moment_mu_B": 0, "new_bonds_angstrom": {"P107–P193": 2.33, "P124–P193": 2.32, "P127–P193": 2.33}}]}}, {"charge": "−1", "formation_energy_eV": {"HSE06": 4.41, "HISS": 4.91, "r²SCAN": 4.03}, "in_HSE06": {"net_spin_moment_mu_B": 1, "atoms": [{"atom": "P193", "bonds_angstrom": {"P107": 2.238, "P112": 2.274, "P127": 2.429}, "bond_angles_degrees": [114.7, 115.9, 127.0], "iao_charge": 0.0}], "new_bonds_angstrom": {"P107–P193": 2.24, "P112–P193": 2.27, "P127–P193": 2.43}, "largest_move_of_a_host_atom_angstrom": {"within 5 Å": 0.17, "beyond": 0.07}, "hirshfeld_spins": {"P193": 0.3, "P127": 0.19, "P112": 0.11, "P107": 0.05}, "hyperfine_couplings_MHz": [{"atom": "P193", "isotope": "P-31", "isotropic": 1538.7, "principal_values": [1414.5, 1440.8, 1760.7]}, {"atom": "P127", "isotope": "P-31", "isotropic": 491.5, "principal_values": [430.0, 438.4, 606.2]}, {"atom": "P112", "isotope": "P-31", "isotropic": 186.6, "principal_values": [151.4, 155.2, 253.1]}, {"atom": "Ga135", "isotope": "Ga-69", "isotropic": 120.1, "principal_values": [112.3, 114.5, 133.6]}], "localised_orbitals": [{"eV": -0.04, "spin": "up", "filling": 1.0, "share_on_the_near_atoms": 0.71, "largest_shares": {"P193": 0.27, "P124": 0.12, "P127": 0.08, "P112": 0.06}}, {"eV": 0.11, "spin": "down", "filling": 1.0, "share_on_the_near_atoms": 0.74, "largest_shares": {"P193": 0.28, "P124": 0.1, "P127": 0.1, "P112": 0.07}}, {"eV": 0.96, "spin": "up", "filling": 1.0, "share_on_the_near_atoms": 0.75, "largest_shares": {"P193": 0.23, "P127": 0.19, "P112": 0.11, "P107": 0.06}}], "included_correction_for_periodic_images_eV": 0.04, "near_atoms_angstrom": {"P193": [-0.1, -0.18, 0.08], "P107": [-2.01, 0.6, -0.79], "P112": [0.64, -2.12, -0.84], "P127": [0.55, 0.75, 2.23], "Ga103": [-0.68, 2.12, -2.05], "In113": [2.1, 2.06, 0.74], "Ga97": [2.16, -0.76, -2.07], "P124": [-1.86, -2.1, 2.08], "As95": [0.74, 0.69, -3.46], "P105": [3.59, 0.57, -0.69], "P111": [0.66, 3.58, -0.7], "In115": [-3.5, 2.03, 0.75], "Ga99": [-3.54, -0.8, -2.02], "In129": [2.07, -0.76, 3.55], "In114": [2.06, -3.57, 0.72], "Ga104": [-0.74, -3.66, -2.03], "Ga135": [-0.72, 2.12, 3.65]}}, "change of HSE06's formation energy in a cell of twice the area, eV": 0.03, "higher_forms_without_the_electronic_search": {"r²SCAN": [{"eV_higher": 0.06, "net_spin_moment_mu_B": 1, "new_bonds_angstrom": {"P112–P193": 2.35, "P124–P193": 2.23, "P127–P193": 2.37}}]}}, {"charge": "−2", "formation_energy_eV": {"HSE06": 6.0, "HISS": 6.75, "r²SCAN": 5.32}, "in_HSE06": {"net_spin_moment_mu_B": 0, "atoms": [{"atom": "P193", "bonds_angstrom": {"P112": 2.207, "P107": 2.214}, "bond_angles_degrees": [115.2], "iao_charge": -0.2}], "new_bonds_angstrom": {"P107–P193": 2.21, "P112–P193": 2.21}, "largest_move_of_a_host_atom_angstrom": {"within 5 Å": 0.32, "beyond": 0.19}, "localised_orbitals": [{"eV": 0.66, "spin": "both", "filling": 1.0, "share_on_the_near_atoms": 0.72, "largest_shares": {"P193": 0.23, "P124": 0.21, "P107": 0.08, "P112": 0.05}}, {"eV": 1.33, "spin": "both", "filling": 1.0, "share_on_the_near_atoms": 0.69, "largest_shares": {"P193": 0.3, "P124": 0.11, "P127": 0.08, "P107": 0.06}}], "included_correction_for_periodic_images_eV": 0.14, "near_atoms_angstrom": {"P193": [-1.22, -1.08, 0.09], "P127": [0.45, 0.59, 2.12], "P112": [0.52, -2.04, -0.86], "P107": [-2.06, 0.65, -1.01], "In113": [2.04, 2.02, 0.84], "Ga97": [2.12, -0.71, -2.04], "Ga103": [-0.67, 2.21, -2.1], "As95": [0.73, 0.72, -3.48], "P105": [3.57, 0.61, -0.67], "P111": [0.68, 3.58, -0.69], "P124": [-1.89, -2.3, 2.37], "In115": [-3.44, 2.02, 0.68], "In114": [1.99, -3.47, 0.74], "In129": [2.05, -0.69, 3.53], "Ga135": [-0.6, 2.06, 3.57], "Ga99": [-3.59, -0.75, -2.11], "Ga104": [-0.74, -3.62, -2.07]}}, "change of HSE06's formation energy in a cell of twice the area, eV": 0.05, "higher_forms_without_the_electronic_search": {"HSE06": [{"eV_higher": 0.08, "net_spin_moment_mu_B": 0, "new_bonds_angstrom": {"P112–P193": 2.25, "P124–P193": 2.21}}], "r²SCAN": [{"eV_higher": 0.09, "net_spin_moment_mu_B": 0, "new_bonds_angstrom": {"P112–P193": 2.28, "P124–P193": 2.22, "P127–P193": 2.53}}]}}], "agreement_of_the_functionals": {"formation_energies_of_one_sign": "5 of 5"}, "run_times": ["r²SCAN relaxation in our DFT code (192 atoms): 93 s on 16 vCPUs (AMD EPYC).", "search of the defect's forms with the learned potential PET-MAD, 2 runs (192 atoms): 82 to 137 s each on 16 vCPUs (AMD EPYC, Intel Xeon).", "r²SCAN single point with a search for lower states in our DFT code (192 atoms): 129 s on 32 vCPUs (AMD EPYC).", "r²SCAN rough single points on the proposed forms in our DFT code, 4 runs (192 atoms): 216 to 232 s each on 16 vCPUs (Intel Xeon 6975P-C).", "r²SCAN relaxation in our DFT code, 25 runs (192 atoms): 11 to 22 s each on one H100.", "relaxations with a learned potential, and not DFT, 10 runs (192 atoms): 4 to 10 s each on one shared H100.", "r²SCAN single point with a search for lower states in our DFT code, 5 runs (192 atoms): 14 to 18 s each on one H100.", "HSE06 relaxation in our DFT code (192 atoms): 200 s on 32 vCPUs (AMD EPYC).", "HSE06 single point with a search for lower states in our DFT code (192 atoms): 57 s on one H200.", "HSE06 relaxation in our DFT code, 14 runs (192 to 384 atoms): 16 to 145 s each on one H100.", "HSE06 single point with a search for lower states in our DFT code, 10 runs (192 atoms): 48 to 71 s each on one H100.", "HISS single point with a search for lower states in our DFT code, 5 runs (192 atoms): 64 to 70 s each on one H100.", "HISS single point with a search for lower states in our DFT code (192 atoms): 77 s on one H200.", "TASK single point with a search for lower states in our DFT code, 5 runs (192 atoms): 14 to 17 s each on one H100.", "TASK single point with a search for lower states in our DFT code (192 atoms): 100 s on 32 vCPUs (AMD EPYC)."]}